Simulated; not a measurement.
{"formula": "SrNb2O3(PO4)2", "space_group": "R-3m", "property": "Seebeck coefficient against doping and temperature", "of": {"carriers": "electrons"}, "method": {"name": "Boltzmann equation at a constant relaxation time, on r²SCAN's bands with spin–orbit coupling", "program": "The DFT code and BoltzTraP2 26.3.1", "known_error": "In our only tests with gaps over 1 eV in r²SCAN, on three oxides and TiCoSb, whose gaps reach 2.2 eV, it fell short of all 14 measured coefficients, typically by a third. Our checks add no k-points between the lines that a note describes, so a value can occasionally be off by several times what they show, above all where many bands cross near an edge, as in a supercell."}, "notes": ["Each mass is that of one parabolic band with as many electrons and the same conductivity or Seebeck coefficient.", "While one sign of carrier conducts, the coefficient depends on how the relaxation time changes with energy, and not on its length. The second set of values has scattering in proportion to the density of states, which in doped crystals missed measurements by more, nearly always falling short, and sometimes had the wrong sign.", "Doping only moves the Fermi level in the static crystal's bands, which is crude at 10²¹ per cm³. Phonon drag and polarons are left out, and whether the crystal can be so doped or so heated isn't calculated.", "The remaining notes are on the crystal's structure and ground state.", "The gap in r²SCAN is typically 20 to 30% too narrow, by our tests."], "caution": "Some of these results are doubtful; see the notes after them.", "values": {"net_doping_per_cm3": [1e+18, 1e+19, 1e+20, 1e+21], "seebeck_coefficient_microvolt_per_K": {"300 K": [-519, -324, -147, -132], "600 K": [-688, -492, -309, -183], "900 K": [-779, -582, -388, -211]}, "seebeck_coefficient_with_scattering_by_density_of_states_microvolt_per_K": {"300 K": [-457, -262, -89, -16], "600 K": [-567, -370, -182, -88], "900 K": [-663, -466, -276, -148]}, "seebeck_coefficient_by_axis_microvolt_per_K": {"a": {"300 K": [-522, -326, -149, -133], "600 K": [-691, -494, -311, -183], "900 K": [-781, -583, -389, -211]}, "c": {"300 K": [-456, -259, -74, 6], "600 K": [-552, -354, -162, -13], "900 K": [-617, -419, -223, -46]}}, "conductivity_over_relaxation_time_1e18_per_ohm_m_s": {"300 K": [0.028, 0.28, 2.5, 17], "600 K": [0.022, 0.21, 2.1, 19], "900 K": [0.02, 0.2, 2.0, 19]}, "conductivity_over_relaxation_time_by_axis_1e18_per_ohm_m_s": {"a": {"300 K": [0.041, 0.41, 3.6, 25], "600 K": [0.032, 0.32, 3.1, 28], "900 K": [0.029, 0.29, 2.9, 28]}, "c": {"300 K": [0.003, 0.029, 0.17, 0.26], "600 K": [0.0011, 0.01, 0.082, 0.22], "900 K": [0.00048, 0.0047, 0.042, 0.17]}}, "fermi_level_above_the_conduction_band_bottom_eV": {"300 K": [-0.09, -0.03, 0.05, 0.18], "600 K": [-0.26, -0.14, -0.01, 0.15], "900 K": [-0.46, -0.28, -0.1, 0.11]}, "conductivity_mass_in_electron_masses": {"300 K": [0.99, 1.0, 1.1, 1.7], "600 K": [1.3, 1.3, 1.4, 1.5], "900 K": [1.4, 1.4, 1.4, 1.5]}, "seebeck_mass_in_electron_masses": {"300 K": [1.2, 1.2, 1.3, 5.1], "600 K": [2.3, 2.3, 2.5, 4.1], "900 K": [3.1, 3.1, 3.1, 3.5]}, "highest_power_factor_over_relaxation_time_1e10_W_per_m_K2_s": {"300 K": 30, "600 K": 62, "900 K": 84}, "doping_at_that_power_factor_per_cm3": {"300 K": 1e+21, "600 K": 1e+21, "900 K": 1e+21}, "seebeck_coefficient_at_that_power_factor_microvolt_per_K": {"300 K": -132, "600 K": -183, "900 K": -211}, "gap_of_these_bands_eV": 2.36}, "structure": {"cell": {"a": 5.273, "c": 27.755}, "sites": [["Sr", "3a", 0, 0, 0], ["Nb", "6c", 0, 0, 0.127], ["P", "6c", 0, 0, 0.3934], ["O", "6c", 0, 0, 0.3394], ["O", "9d", 0.5, 0, 0.5], ["O", "18h", 0.1591, 0.8409, 0.5868]], "relaxed_in": "r²SCAN", "starting_structure": "a calculated one, made by putting other elements into a structure from the Materials Project or the Crystallography Open Database and relaxing it with the learned potential PET-OMat"}, "ground_state": {"method": "r²SCAN", "program": "dft", "energy_above_hull_meV_per_atom": 32, "magnetic_order": "none"}, "notes_on_the_results": {"notes": ["The bands have a gap of 2.36 eV, against a gap of 2.38 eV without spin–orbit coupling.", "Within 0.3 eV of their bottom, the conduction bands have minima at Γ (one valley), at Γ (one valley, 0.20 eV higher) and at Γ (one valley, 0.29 eV higher).", "The sums count the calculated bands' states within 1.2 eV of the band edges, with BoltzTraP2's limit on the Fermi function's argument (fd._FD_XMAX) set to 60. For the second set, our script finds the mean squared velocity at each energy in bins of 0.005 meV, on up to eight randomly shifted k-meshes.", "BoltzTraP2 interpolated the bands from 262 k-points that symmetry leaves distinct, and misses further points near the edges by about 1 meV. The crystal's lattice planes lie up to 9.3 Å apart, so each k-point near a band edge was put on a line of 16 across the zone, at right angles to those planes. As a check, the sums were repeated with lines of half as many, and with a Fourier series that is smoother from one line to the next, each time with other random shifts. That changes the given tables of Seebeck coefficients and conductivities by 3% or less, with a coefficient's size taken as at least 86 μV/K and at most 500.", "The values without an axis are for grains of all orientations side by side. It can conduct under 5% as well along c as it does at best, so the coefficient there is of little use.", "The highest power factor is sought among the dopings of 10¹⁷ to 10²¹ per cm³ that give the coefficient the carriers' own sign, and leave the Fermi level within 0.5 eV of the gap. At 300, 600 and 900 K it is still rising at one of those limits."]}, "run_times": {"this_property": ["r²SCAN+SOC single point with band energies, 2 runs (16 atoms, 49 k-points): 5 s (bands at 28 k-points) and 50 s (bands at 125 k-points) on 16 vCPUs.", "r²SCAN+SOC single point with band energies (16 atoms, 49 k-points, bands at 143 k-points): 58 s on 16 vCPUs (Intel Xeon).", "BoltzTraP2, band interpolation and Boltzmann transport, 3 runs (16 atoms, 12 bands): from 21 s to 26 s (both of those: 262 irreducible k-points) on 4 vCPUs (AMD EPYC), summing to 72 s.", "BoltzTraP2, band interpolation and search for valleys (16 atoms, 12 bands, 125 irreducible k-points): 2 s on 4 vCPUs (AMD EPYC).", "Together these used 35 vCPU-minutes."]}}